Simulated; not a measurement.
{"film": "amorphous Ga–Zn oxide (Ga:Zn = 2:1)", "defect": "an oxygen vacancy", "method": "Plane-wave PAW DFT in VASP 6.6.1, with the potentials In_d, Ga_d_GW, Zn, O and H, at 450 eV, in a periodic amorphous cell of about 72 metal atoms, made self-consistent at the one k-point (¼, ¼, ¼). Each run begins with a rough one in PBEsol, which in a charged cell gives a BRMIX warning, as it starts from neutral atoms. Every run is a single point at a structure that r²SCAN relaxed in our DFT code, in a cell that a learned potential had quenched. A defect's structure is a minimum from a search about one site. It needn't be the lowest there, nor its charge the stable one. The cell has one defect for about 100 O, and a uniform background cancels any charge. Its O are matched to the perfect film's by the least movement, which also names any vacant site, and a distance from the defect is from the nearest of that site and its H. The O K edge is the absorption of X-rays by one O's 1s electron, in the dipole approximation, as the mean of three polarisations. The cell is made self-consistent, without spin, with a whole 1s electron or half of one taken from that O and from the cell, in the meta-GGA r²SCAN or LAK. With that density held, the empty levels are found at four special k-points. A line's energy is its level, plus the cost in total energy of the whole hole in the same functional, plus one constant for each method, which puts crystalline ZnO's highest peak at 537.6 eV, the median of seven published spectra, which span 1.1 eV. Lines are Gaussians, 1 eV wide at half height, and there are no vibrations or excitations of a second electron. Everything is for 528 to 548 eV. The edge is where the cross-section first reaches 0.25 Mb, the mean energy is weighted by it, and a peak is a maximum that stands out by 3% of the highest. An initial-state shift is the depth of r²SCAN's 1s level with no hole, less the mean in the perfect cell. For that, the levels of the half of the atoms that lie furthest from the defect are aligned with the perfect cell's. The O is the hydroxyl's, or at a vacancy the one within 4 Å whose level the vacancy changes most, up or down. It's compared with the O at the same site of the perfect film. A film's spectrum would be the mean over all its O. In, Ga and Zn count as bonded to O within 2.65, 2.35 and 2.5 Å, and to H within 2.45, 2.2 and 2.25, and H to O within 1.3.", "film's_making": "The film is modelled by 8 cubic, periodic and stoichiometric cells of 168 atoms, with no surface and no hydrogen of their own. A learned potential cooled each from a melt, at 10 K/ps from 1,900 to 700 K, at no pressure. r²SCAN relaxed the cells to zero pressure, though a cube keeps a shear stress of about 1 GPa, and aged them: it put a vacancy (neutral, and +2) or a proton at each O, or a hydride beside each metal atom, relaxed, undid that and relaxed again, and kept any form that was over 0.04 eV lower with no O–O or metal–metal bond. A wider search can still find lower ones. A sputtered or ALD film isn't made so, and its structure may differ.", "known_errors": "At three sites in r²SCAN with a whole hole, a 3×3×3 mesh in place of the four k-points changed the cross-section by 1% on average, and moved the edge and peaks by at most 0.1 eV, though a faint peak can come or go. No larger cell was tried, and no second code has repeated a spectrum.", "lab_check": "Six measured peaks of crystalline β-Ga₂O₃, In₂O₃ and Mg(OH)₂ were compared with our nearest ones. On the scale that we had fixed beforehand, from the highest peaks of ZnO and MgO, r²SCAN's with a whole hole were 1.0 eV off on average, or 30% of the peaks' spacing, which misses our bar of 15%. That matched different peaks of MgO, so after seeing the spectra we set the scale here on ZnO alone. On it the miss is 0.5 eV (15%) with a whole hole in either functional, which is no fresh test. Half a hole does as well on the oxides, but gives no separate first peak in the hydroxide. The heights weren't checked, and we found no measured spectrum of a film like these or of a defect.", "series": "O K edges: oxygen vacancies in amorphous Ga–Zn oxide (Ga:Zn = 2:1)", "cell": {"name": "cell 8, site 77", "atoms_with_no_defect": "Ga48 Zn24 O96", "side_Å": 12.94, "film's_density_g/cm³": 5.08}, "charge": "0", "metals_about_the_vacant_site_in_the_perfect_film": "Ga2Zn", "atoms_within_4_Å_of_the_defect_or_described_below,_by_their_numbers_in_this_cell,_xyz_in_Å": "the vacant site: 0.00 0.00 0.00; Ga 22: -0.68 0.42 -1.28; Ga 3: -1.07 -0.42 1.27; Zn 59: 2.23 0.38 -1.23; O 164: 0.88 1.39 -2.12; O 161: -1.00 -1.06 -2.37; O 130: -0.71 -2.26 1.76; O 118: -2.89 0.11 1.00; Zn 54: 1.16 -2.28 1.84; O 86: -0.92 0.30 3.01; O 162: -2.02 1.60 -1.86; O 124: 3.13 0.75 0.37; O 115: -1.46 3.03 0.62; O 92: 1.58 -0.76 2.97; Ga 7: -1.94 -2.51 -1.74; O 89: 2.85 -1.35 -1.80; Ga 42: -2.92 1.95 1.03; Zn 51: 2.88 0.45 2.30; O 150: -3.08 -2.29 -0.32; O 144: -0.60 -3.65 -1.21; Zn 64: -1.42 3.41 -1.28", "O": "atom 164", "is": "the most changed O within 4 Å", "neighbours_(and_how_many_O_each_metal_has)": "Ga at 1.89 Å (4 O), Zn at 1.91 Å (3 O), Ga at 2.03 Å (3 O)", "from_the_defect_Å": 2.69, "in_the_perfect_film": "Ga at 1.87 Å (4 O), Ga at 1.91 Å (4 O), Zn at 2.02 Å (4 O)", "moved_from_there_Å": 0.08, "initial-state_shift_in_r²SCAN_eV": 0.59, "of_which_the_change_from_the_perfect_film_eV": 0.32, "absorption_in_the_perfect_film": {"cross-section_in_Mb_at_every_0.5_eV_from_528_eV": {"r²SCAN, whole hole": "0.00 0.00 0.00 0.00 0.00 0.00 0.01 0.04 0.11 0.35 0.72 1.08 1.23 1.14 1.01 0.92 0.94 0.94 0.86 0.76 0.62 0.50 0.46 0.42 0.40 0.42 0.44 0.45 0.44 0.43 0.38 0.35 0.35 0.38 0.38 0.37 0.37 0.37 0.40 0.42 0.42", "r²SCAN, half a hole": "0.00 0.00 0.00 0.00 0.00 0.00 0.01 0.04 0.14 0.28 0.48 0.75 1.00 1.13 1.06 1.06 1.14 1.16 1.17 1.10 0.90 0.77 0.64 0.55 0.51 0.54 0.58 0.58 0.56 0.50 0.44 0.43 0.46 0.44 0.42 0.41 0.42 0.44 0.45 0.45 0.46", "LAK, whole hole": "0.00 0.00 0.00 0.00 0.00 0.00 0.02 0.06 0.15 0.43 0.80 1.10 1.18 1.09 0.99 0.91 0.91 0.87 0.78 0.69 0.58 0.48 0.44 0.41 0.41 0.42 0.43 0.42 0.42 0.42 0.38 0.34 0.35 0.38 0.37 0.37 0.36 0.36 0.39 0.40 0.40"}, "peaks_in_eV_(and_Mb)": {"r²SCAN, whole hole": "534.0 (1.23), 541.5 (0.45)", "r²SCAN, half a hole": "534.5 (1.13), 537.0 (1.17), 541.1 (0.58)", "LAK, whole hole": "533.9 (1.18)"}, "edge_eV": {"r²SCAN, whole hole": 532.35, "r²SCAN, half a hole": 532.41, "LAK, whole hole": 532.21}, "mean_energy_eV": {"r²SCAN, whole hole": 538.5, "r²SCAN, half a hole": 538.88, "LAK, whole hole": 538.42}}, "absorption_with_the_defect": {"cross-section_in_Mb_at_every_0.5_eV_from_528_eV": {"r²SCAN, whole hole": "0.00 0.00 0.00 0.00 0.00 0.00 0.02 0.09 0.22 0.72 1.43 1.40 0.93 0.68 0.60 0.61 0.72 0.80 0.79 0.77 0.72 0.55 0.44 0.42 0.42 0.41 0.41 0.44 0.46 0.45 0.40 0.34 0.33 0.34 0.34 0.36 0.39 0.42 0.46 0.47 0.44", "r²SCAN, half a hole": "0.00 0.00 0.00 0.00 0.00 0.00 0.03 0.09 0.22 0.56 1.07 1.32 1.16 0.94 0.80 0.80 0.89 0.90 0.89 0.98 0.93 0.73 0.61 0.58 0.55 0.52 0.53 0.56 0.57 0.52 0.45 0.41 0.39 0.39 0.39 0.41 0.44 0.49 0.52 0.49 0.48", "LAK, whole hole": "0.00 0.00 0.00 0.00 0.00 0.01 0.07 0.16 0.29 0.89 1.47 1.24 0.80 0.61 0.59 0.64 0.75 0.79 0.74 0.71 0.65 0.51 0.43 0.41 0.41 0.41 0.41 0.42 0.42 0.42 0.38 0.34 0.33 0.34 0.35 0.38 0.39 0.42 0.45 0.44 0.41"}, "peaks_in_eV_(and_Mb)": {"r²SCAN, whole hole": "533.2 (1.53), 536.6 (0.81), 542.0 (0.46)", "r²SCAN, half a hole": "533.5 (1.32), 537.6 (0.98), 541.9 (0.57)", "LAK, whole hole": "533.1 (1.49), 536.4 (0.79)"}, "edge_eV": {"r²SCAN, whole hole": 532.05, "r²SCAN, half a hole": 532.06, "LAK, whole hole": 531.92}, "mean_energy_eV": {"r²SCAN, whole hole": 538.44, "r²SCAN, half a hole": 538.64, "LAK, whole hole": 538.34}}, "change_from_the_perfect_film_eV": {"edge": {"r²SCAN, whole hole": -0.3, "r²SCAN, half a hole": -0.35, "LAK, whole hole": -0.29}, "mean energy": {"r²SCAN, whole hole": -0.06, "r²SCAN, half a hole": -0.23, "LAK, whole hole": -0.08}}, "run_times": ["r²SCAN ground state, with core levels and field gradients, in VASP, 2 runs (167 to 168 atoms): 515 to 736 s each on 16 vCPUs (AMD EPYC, Intel Xeon).", "r²SCAN single point with a core hole, and its absorption at that density, in VASP, 2 runs (167 to 168 atoms): 1,329 to 1,356 s each on 16 vCPUs (Intel Xeon).", "r²SCAN single point with half a core hole, and its absorption at that density, in VASP, 2 runs (167 to 168 atoms): 1,311 to 2,288 s each on 16 vCPUs (Intel Xeon).", "LAK single point with a core hole, and its absorption at that density, in VASP, 2 runs (167 to 168 atoms): 2,235 to 2,416 s each on 16 vCPUs (AMD EPYC).", "LAK ground state, with core levels and field gradients, in VASP, 2 runs (167 to 168 atoms): 845 to 1,057 s each on 16 vCPUs (AMD EPYC)."]}